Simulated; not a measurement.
{"material": "amorphous Si₄₁H₃₂C₂₇ at 2.045 g/cm³", "family": "covalent amorphous films", "design": {"base": "Si", "second": "C", "second_percent": 27, "third": "H", "third_percent": 32, "fourth": null, "fourth_percent": 0, "packing": 90}, "nominal_atomic_percent": {"C": 27.0, "H": 32.0, "Si": 41.0}, "method": "One cell of this glass, which learned potentials quenched from the melt and DFT then relaxed. One cell's values scatter about the glass's. Springs hindered gas molecules from forming while it was hot, and where there is Si they also hinder any O from bonding to C or H. The density is an input. So fast a quench leaves far more dangling bonds than a real film has, and the composition may really crystallise or unmix. VASP then calculated the cells in r²SCAN+rVV10 at one k-point, without spin. A cell counts as relaxed if no force is over 0.15 eV/Å. A learned potential proposes how the ions follow a strain or a field, and directions in which it slides are pinned. That can leave one cell's modulus a fifth too high. The moduli are Voigt's averages, an upper bound. Neighbours are counted within 0.4 Å of the sum of their covalent radii but not across four-membered rings, and their means are over the atoms other than hydrogen. The mean bond length averages each kind of bond's median, and leaves out bonds to hydrogen. The formation energy is from the elements' crystals and molecules, whose runs had their own cutoff and k-meshes, with no correction. The electrons' responses are plain r²SCAN's. The spectrum is of independent electrons on a finer mesh, with the empty bands raised by HSE06's shift. The index is at 633 nm, from ε∞ in a finite field, with that spectrum's dispersion. A defect's absorption can pull a cell's index below √ε∞.", "check_against_measurements": {"summary": "Against measurements on deposited films, at their measured densities, this method's mean error, and its root-mean-square error in a change, were: Young's modulus 15% high and 31% (9 cases, and 4 with no value); index 31% high and 76% (10 cases, and 7 with no value); dielectric constant κ 4% low and 23% (13 cases, and 1 with no value). Over amorphous materials of all sorts, they were 1% high and 2% for 50 bond lengths, and 1% high and 13% for 53 coordination numbers. The index did no better than predicting no change. No formation energy or thermal conductivity was compared.", "properties": {"Young's modulus": {"bar": "missed, with an error in a change of 31%, against a bar of 22% and 143% for predicting no change", "least_change_taken_as_resolved": "37%"}, "dielectric constant κ": {"bar": "missed, with an error in a change of 23%, against a bar of 15% and 40% for predicting no change", "least_change_taken_as_resolved": "27%"}, "mean bond length": {"bar": "missed, with an error in a change of 2.7% among films, against a bar of 2% and 22% for predicting no change", "least_change_taken_as_resolved": "4%"}, "mean coordination number": {"bar": "missed, with an error in a change of 13% (15% among films), against a bar of 10% and 69% for predicting no change", "least_change_taken_as_resolved": "17%"}}, "failed": {"refractive index": "an error in a change of 76%, against a bar of 3.5% and 18% for predicting no change"}}, "caution": "Some of these results are doubtful; see the notes after them.", "atoms_in_the_cell": {"C": 35, "H": 42, "Si": 53}, "density_g_per_cm3": 2.045, "youngs_modulus_gpa": 105.913, "mean_coordination": 3.943, "mean_bond_length_angstrom": 1.955, "formation_energy_ev_per_atom": 0.077, "pressure_gpa": -2.723, "bulk_modulus_gpa": 62.441, "shear_modulus_gpa": 43.503, "failures": [], "structure_from_the_learned_potential": {"cubic_cell_side_angstrom": 11.658, "positions_angstrom": {"C": [[11.132, 0.216, 7.092], [4.15, 3.928, 2.695], [1.799, 11.252, 8.875], [0.825, 5.941, 3.365], [11.39, 6.63, 0.571], [10.236, 4.213, 2.093], [10.972, 3.87, 10.536], [9.026, 4.988, 7.902], [11.33, 1.677, 1.227], [8.728, 2.463, 0.312], [10.702, 6.246, 6.086], [10.852, 0.858, 10.03], [3.801, 9.071, 11.286], [7.735, 6.911, 5.915], [4.903, 7.82, 6.009], [11.642, 5.988, 8.995], [11.603, 8.61, 4.396], [2.752, 6.027, 0.594], [0.475, 8.808, 7.382], [5.571, 5.121, 4.642], [8.866, 5.504, 11.129], [1.958, 6.907, 6.186], [3.456, 8.888, 8.046], [4.45, 10.048, 2.536], [1.215, 11.035, 0.186], [7.298, 4.822, 2.064], [8.647, 4.292, 4.877], [3.588, 7.036, 3.426], [6.508, 7.718, 3.278], [1.725, 2.828, 8.285], [9.473, 6.799, 3.27], [2.517, 1.008, 6.221], [1.664, 8.623, 1.87], [1.539, 8.274, 10.323], [2.66, 9.695, 4.967]], "H": [[10.14, 9.984, 8.784], [10.847, 3.369, 6.441], [6.447, 2.703, 3.643], [6.477, 1.303, 1.24], [7.972, 11.426, 0.139], [8.455, 3.22, 4.759], [8.685, 0.247, 8.39], [1.08, 0.14, 4.048], [11.568, 10.722, 2.527], [8.941, 1.133, 5.715], [11.497, 3.639, 4.378], [10.467, 8.125, 10.142], [7.254, 2.86, 8.494], [7.205, 10.364, 2.618], [9.127, 1.803, 3.061], [5.335, 0.603, 3.904], [3.967, 5.962, 7.908], [10.226, 11.164, 4.529], [9.266, 7.812, 8.045], [6.44, 7.337, 8.261], [8.562, 9.105, 4.491], [1.228, 3.398, 5.684], [3.956, 6.626, 9.935], [5.332, 1.382, 6.487], [10.07, 10.935, 0.851], [4.049, 2.131, 0.555], [9.666, 2.336, 8.104], [5.885, 9.445, 9.494], [6.327, 9.293, 0.686], [6.677, 1.329, 10.512], [7.843, 8.115, 10.675], [6.164, 9.991, 4.693], [6.441, 5.106, 9.06], [5.166, 11.284, 0.2], [1.761, 1.7, 10.658], [7.008, 9.304, 7.064], [4.698, 10.833, 6.414], [6.647, 4.414, 6.878], [9.652, 9.671, 6.474], [11.054, 1.738, 4.781], [6.505, 3.933, 11.233], [1.497, 3.622, 0.493]], "Si": [[0.004, 7.287, 10.427], [5.973, 4.013, 3.131], [10.733, 10.021, 7.423], [3.123, 7.359, 10.915], [2.858, 2.403, 9.786], [0.181, 4.242, 3.07], [4.973, 9.915, 0.744], [10.486, 5.031, 0.383], [1.197, 2.603, 1.772], [1.196, 0.815, 7.578], [7.797, 4.139, 0.298], [11.033, 6.908, 4.322], [8.164, 7.162, 0.116], [3.081, 8.859, 3.152], [4.15, 0.65, 7.022], [8.903, 5.044, 3.076], [1.222, 8.686, 5.635], [4.112, 0.224, 3.13], [1.732, 9.3, 8.674], [7.145, 5.199, 5.506], [8.142, 7.715, 4.201], [0.792, 0.154, 10.317], [7.438, 1.145, 0.117], [1.259, 6.74, 1.645], [2.442, 4.45, 11.145], [4.41, 9.622, 9.566], [4.054, 5.827, 1.949], [10.331, 0.649, 5.459], [6.131, 9.569, 3.263], [5.165, 6.966, 4.363], [3.534, 7.166, 7.163], [3.971, 9.403, 6.264], [0.814, 4.306, 9.46], [2.428, 2.924, 6.402], [3.81, 4.26, 4.677], [0.023, 9.067, 2.689], [9.168, 6.714, 7.062], [6.463, 6.543, 1.725], [2.405, 11.571, 4.683], [10.014, 0.931, 8.444], [7.385, 4.309, 8.263], [9.96, 5.091, 9.514], [3.622, 0.149, 9.213], [9.762, 2.435, 1.878], [10.455, 2.198, 11.121], [10.037, 7.658, 1.59], [0.362, 6.845, 7.288], [6.518, 7.916, 6.896], [11.419, 11.505, 1.077], [1.96, 9.428, 0.15], [2.323, 6.074, 4.512], [3.541, 2.256, 1.949], [9.966, 4.521, 6.251]]}}, "structure_relaxed_by_dft": {"cubic_cell_side_angstrom": 11.658, "positions_angstrom": {"C": [[11.053, 0.192, 7.101], [4.207, 3.979, 2.567], [1.729, 11.229, 8.878], [0.852, 5.924, 3.355], [11.406, 6.608, 0.569], [10.27, 4.199, 2.126], [10.935, 3.835, 10.571], [9.01, 4.952, 7.879], [11.321, 1.666, 1.253], [8.71, 2.473, 0.346], [10.732, 6.194, 6.066], [10.748, 0.81, 10.046], [3.781, 9.118, 11.269], [7.763, 6.906, 5.888], [4.923, 7.805, 5.994], [11.632, 5.927, 8.986], [11.617, 8.596, 4.402], [2.771, 6.034, 0.561], [0.464, 8.778, 7.371], [5.617, 5.127, 4.569], [8.886, 5.514, 11.126], [1.989, 6.916, 6.156], [3.459, 8.895, 8.031], [4.458, 10.1, 2.537], [1.067, 10.953, 0.174], [7.341, 4.865, 2.026], [8.665, 4.286, 4.865], [3.62, 7.051, 3.395], [6.534, 7.749, 3.253], [1.556, 2.739, 8.446], [9.5, 6.803, 3.257], [2.355, 1.058, 6.232], [1.68, 8.617, 1.87], [1.539, 8.247, 10.303], [2.686, 9.71, 4.973]], "H": [[10.102, 9.924, 8.793], [10.848, 3.295, 6.429], [6.47, 2.71, 3.563], [6.417, 1.351, 1.247], [7.94, 11.438, 0.225], [8.437, 3.22, 4.727], [8.606, 0.188, 8.372], [1.143, 0.111, 3.947], [11.57, 10.707, 2.584], [8.917, 1.151, 5.659], [11.599, 3.612, 4.438], [10.468, 8.082, 10.13], [7.196, 2.838, 8.419], [7.214, 10.4, 2.585], [9.104, 1.8, 3.087], [5.426, 0.632, 3.901], [3.926, 5.951, 7.905], [10.201, 11.139, 4.521], [9.311, 7.777, 8.03], [6.493, 7.321, 8.245], [8.579, 9.129, 4.481], [1.569, 3.949, 6.081], [4.003, 6.654, 9.915], [5.248, 1.192, 6.236], [9.962, 10.985, 1.002], [4.025, 2.021, 0.51], [9.588, 2.307, 8.098], [5.86, 9.542, 9.486], [6.298, 9.257, 0.686], [6.682, 1.317, 10.515], [7.887, 8.143, 10.661], [6.219, 9.996, 4.685], [6.438, 5.084, 9.047], [5.205, 11.295, 0.171], [1.679, 1.713, 10.893], [7.054, 9.302, 7.033], [4.973, 10.617, 6.361], [6.576, 4.416, 6.826], [9.624, 9.631, 6.47], [11.07, 1.698, 4.754], [6.509, 3.95, 11.227], [1.43, 3.723, 0.617]], "Si": [[0.013, 7.247, 10.408], [6.015, 4.036, 3.062], [10.702, 9.982, 7.43], [3.136, 7.381, 10.879], [2.724, 2.309, 9.928], [0.221, 4.211, 3.106], [4.971, 9.936, 0.735], [10.5, 5.008, 0.396], [1.222, 2.559, 1.794], [1.105, 0.825, 7.606], [7.804, 4.157, 0.29], [11.066, 6.887, 4.314], [8.189, 7.183, 0.096], [3.102, 8.879, 3.162], [4.056, 1.317, 7.117], [8.928, 5.051, 3.068], [1.264, 8.677, 5.635], [4.159, 0.272, 3.2], [1.728, 9.284, 8.65], [7.167, 5.205, 5.465], [8.167, 7.735, 4.186], [0.666, 0.047, 10.295], [7.408, 1.16, 0.148], [1.282, 6.732, 1.639], [2.389, 4.445, 11.178], [4.381, 9.683, 9.523], [4.092, 5.853, 1.908], [10.306, 0.637, 5.446], [6.151, 9.602, 3.254], [5.193, 6.967, 4.343], [3.56, 7.182, 7.147], [4.053, 9.463, 6.252], [0.762, 4.217, 9.484], [2.501, 2.949, 6.695], [3.861, 4.145, 4.563], [0.053, 9.068, 2.703], [9.193, 6.686, 7.033], [6.494, 6.598, 1.695], [2.411, 11.601, 4.732], [9.921, 0.896, 8.442], [7.344, 4.293, 8.194], [9.931, 5.062, 9.51], [3.562, 0.205, 9.141], [9.748, 2.439, 1.908], [10.418, 2.163, 11.146], [10.057, 7.658, 1.585], [0.387, 6.81, 7.264], [6.541, 7.917, 6.876], [11.352, 11.486, 1.143], [1.936, 9.408, 0.14], [2.39, 6.04, 4.485], [3.6, 2.267, 1.919], [9.985, 4.475, 6.247]]}}, "notes_on_the_results": {"known_limit": "A later test found that the cells of amorphous Si₄₁H₃₂C₂₇ at 2.045 g/cm³ (a packing of 90) have partly unmixed. On average, H is 55% of the atoms in a cell's richer half and 12% in the other, where a random mix would give about 39% and 26%. The means over the cells may therefore depend on their size, and needn't be a uniform film's. "}, "run_times": ["melt and quenches on learned NEPs in LAMMPS, and an anneal on PET-MAD-S 1.6, 6 runs (126 to 132 atoms): 7,404 to 9,165 s each on 4 vCPUs (AMD EPYC).", "r²SCAN+rVV10 relaxation in VASP, 6 runs (126 to 132 atoms): 636 to 1,867 s each on 16 vCPUs (AMD EPYC, Intel Xeon).", "r²SCAN response to a field in VASP, 4 runs (126 to 130 atoms): 499 to 2,961 s each on 16 vCPUs (AMD EPYC, Intel Xeon).", "r²SCAN+rVV10 force constants in VASP, 4 runs (126 to 130 atoms): 638 to 1,234 s each on 16 vCPUs (AMD EPYC, Intel Xeon).", "r²SCAN+rVV10 elastic constants in VASP, 6 runs (126 to 132 atoms): 880 to 1,543 s each on 16 vCPUs (AMD EPYC, Intel Xeon).", "HSE06 levels in VASP, 4 runs (126 to 130 atoms): 95 to 161 s each on 16 vCPUs (AMD EPYC, Intel Xeon).", "r²SCAN optical spectrum in VASP, 4 runs (126 to 130 atoms): 324 to 617 s each on 16 vCPUs (AMD EPYC, Intel Xeon)."]}